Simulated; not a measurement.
{"formula": "K3TaPo3Se", "space_group": "R3m", "property": "effective masses", "method": {"name": "r²SCAN+rVV10 without spin–orbit coupling or phonons, as the bare bands' conductivity masses, averaged over each edge's carriers at 300 K", "program": "The DFT code and BoltzTraP2 26.3.1", "known_error": "Without spin–orbit coupling, masses in compounds of Tl, Pb, Bi, Po or At can be far off, and in our tests on two lead chalcogenides were about four times the measured ones or more."}, "notes": ["A carrier's mass is the harmonic mean over directions.", "The distance to the next band is the least at one k-point, among the states within 0.1 eV of the edge.", "Spin–orbit coupling on its heavy atoms can change the masses markedly.", "Coordinates of k are in the reciprocal axes of the conventional cell.", "The remaining notes are on the crystal's structure and ground state.", "One compound that might be among its lowest competing phases, Ta₂₁Po₁₃ (structure by analogy, space group P6mm, with 136 atoms in its primitive cell), went uncalculated, so the energy above the hull may be too low.", "Nearly all the compounds of Po from which the hull is built are copies of like elements' compounds, so a missing competing phase is likelier than usual.", "Without spin–orbit coupling, the gap in r²SCAN+rVV10 of a compound of Pb, Bi or Po can be far wider than the real one, as it is in PbTe and Bi₂Te₃.", "With spin–orbit coupling a gap in r²SCAN+rVV10 is usually too narrow, so it needn't be nearer the real one than the gap without."], "values": {"electron_mass_mₑ": 1.1, "electron_masses_by_direction_mₑ": {"in the ab plane": 0.89, "along c": 2.3}, "electron_density_of_states_mass_mₑ": 2.1, "effective_density_of_conduction_states_at_300_K_per_cm3": 7.4e+19, "conduction_bottom_at": "zone-boundary point k = (0, 1, 0.5)", "distance_to_the_next_conduction_band_eV": 0.0, "hole_mass_mₑ": 0.58, "hole_masses_by_direction_mₑ": {"in the ab plane": 0.45, "along c": 1.5}, "hole_density_of_states_mass_mₑ": 0.64, "effective_density_of_valence_states_at_300_K_per_cm3": 1.3e+19, "valence_top_at": "zone-boundary point k = (0, 1, 0.5)", "distance_to_the_next_valence_band_eV": 0.38}, "structure": {"cell": {"a": 12.155, "c": 7.19}, "sites": [["K", "9b", 0.1526, 0.8474, 0], ["Ta", "3a", 0, 0, 0.6299], ["Po", "9b", 0.1228, 0.8772, 0.5095], ["Se", "3a", 0, 0, 0.959]], "relaxed_in": "r²SCAN+rVV10", "starting_structure": "a guess, made by putting other elements into another crystal's structure, with its cell estimated from like compounds, by learned potentials and a fit to DFT's volumes"}, "ground_state": {"method": "r²SCAN+rVV10", "program": "dft", "energy_above_hull_meV_per_atom": 28, "magnetic_order": "none"}, "notes_on_the_results": {"notes": ["Two bands meet at the conduction bottom, to within 5 meV."]}, "run_times": {"this_property": ["r²SCAN+rVV10 single point with band energies (8 atoms, 32 k-points, bands at 32 k-points): 57 s on 4 vCPUs (Intel Xeon).", "r²SCAN+rVV10 single point with band energies, 5 runs (8 atoms, 32 k-points): from 26 s (bands at 86 k-points) to 68 s (bands at 320 k-points) on 16 vCPUs (Intel Xeon), summing to 3.7 min.", "BoltzTraP2, band interpolation and Boltzmann transport (8 atoms, 5 bands, 366 irreducible k-points): 9 s on 4 vCPUs (AMD EPYC).", "Together these used 64 vCPU-minutes."]}}